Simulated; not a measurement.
{"title": "On GaF₃(01-12) at its fivefold site, HBr hands one Br to one Ga atom, and leaves with one of the surface's halogen atoms", "sort": "barrier of a ligand exchange", "process": "A model of a step in thermal atomic layer etching. Materials and reagents are varied systematically, so this pair needn't be a known or workable etch.", "equation": "F* + HBr → Br* + HF", "notation": "A star marks what is bound to the surface. Each gas is the one written molecule, though some would condense or form dimers, as those of Al and Ga do strongly.", "surface": "GaF₃(01-12) at its fivefold site. The reacting atom is one of the top Ga atoms, chosen for its low coordination. It starts with 5 F as neighbours, of which no F is terminal. Only paths that hand the ligand to that atom were searched.", "series": [{"series": "On fluorides and fluorinated surfaces, HBr hands one Br to a metal atom, and leaves with one of the surface's halogen atoms", "what_changes": "the surface", "here": "GaF₃(01-12) at its fivefold site"}, {"series": "On surfaces of GaF₃, HBr hands one Br to a metal atom, and leaves with one of the surface's halogen atoms", "what_changes": "the face or the site", "here": "GaF₃(01-12) at its fivefold site"}, {"series": "On the fivefold site of the (01-12) face of a trifluoride of corner-sharing octahedra, HBr hands one Br to a metal atom, and leaves with one of the surface's halogen atoms", "what_changes": "the compound", "here": "GaF₃"}, {"series": "On GaF₃(01-12) at its fivefold site, a reagent hands one Br to one Ga atom, and leaves with one of the surface's halogen atoms", "what_changes": "the reagent", "here": "HBr"}, {"series": "On GaF₃(01-12) at its fivefold site, HL hands one L to one Ga atom, and leaves with one of the surface's halogen atoms", "what_changes": "the ligand L", "here": "Br"}], "method": {"slab": "The slab was cut from the crystal, at r²SCAN+rVV10's lattice, as a stoichiometric and nonpolar one whose ending the learned potential PET-MAD chose. Both its sides were relaxed in r²SCAN+rVV10 before its lowest atoms were held. For this record DFT relaxed all but the 56 held atoms of the slab's 192 (Ga₄₈F₁₄₄), in a periodic cell of 14.21 by 14.21 Å at 86° (2.01 nm²) that is 25 Å high.", "dft": "Plane-wave PAW DFT, with a cutoff of 570 eV (around which the plane waves fade out), the Γ point alone, Gaussian smearing of 0.02 eV and a dipole correction. Each gas is one molecule in a box, at the same cutoff. Structures were converged on r²SCAN+rVV10's own forces, to 0.03 eV/Å unless a doubt says otherwise, by our optimiser, in which a learned potential only chooses the next point. Each energy is then a single point with a search for lower electronic states, magnetic ones included. The values in HSE06-D3(BJ), rev-vdW-DF2, RPBE and ωB97M-V are such single points on r²SCAN+rVV10's structures, and not those methods' own minima or saddles. RPBE has no dispersion term, so can put a state that dispersion binds, as it does a large adsorbed molecule, far too high.", "search": "Paths were searched with the potential PET-MAD (PET-MAD-S 1.6, learned from r²SCAN without spin), with D3(BJ) added. From 16 choices of reacting atoms it relaxed 251 poses with the bonds half made, tried to climb from 19 of them to saddles, and drove the bonds from 20 other starts, and found 15 paths, repeats included. The choices were of these sorts: H goes to a terminal F that isn't bonded to that Ga atom; H goes to a bridging F of the same Ga atom; H goes to a bridging F that isn't bonded to that Ga atom. 2 of the lowest paths were then tried in DFT. The record gives one that runs downhill from the gas if there is one, and otherwise the lowest, preferring those without side reactions. Each saddle has a negative curvature in DFT, and was followed down on both sides. A lower path, or another reaction altogether, may exist. Any barrier between the gas and the path's start wasn't searched for in DFT. Where a path's products lie above its saddle, it was ranked mostly by their energy in the potential. The potential also searched for deeper bound states, from about 30 starts in which the ligand had already passed. In r²SCAN+rVV10, none had a rise to the products over 0.1 eV above the path's largest.", "zero_point_terms": "They are harmonic, from the vibrations of 10 atoms at and around the reacting bonds, with all the others held.", "warnings": "The optimiser's points go through the program's interface for dynamics, which can warn of a trajectory's energy whenever the search jumps to an unrelated structure. A real change of electronic state at a given structure shows against its single point, and is then listed as a doubt."}, "known_errors": ["This sort missed our check against the temperatures at which chlorosilanes begin to exchange Cl for F on fluoride powders, which tests only an order. Over 14 cases, the path's highest point over the free reagent in r²SCAN+rVV10 put 16 of 22 like pairs (73%) in the measured order, where the mark was 75% and chance gives 50%. No other reagent or sort of surface was tested. Si(CH₃)₄, which doesn't react, lay above SiCl₄ on 5 of the 5 fluorides that have both values, where the mark was 5 of 6. No single step's measured barrier was found.", "A search with twice the effort and another seed led DFT to a highest saddle or a product over 0.1 eV lower in 8 of 28 repeated cases (by up to 1.19 eV), and to another sort of outcome in 3. On bare oxides alone, it found a lower one in 4 of 7. A finer k-mesh changed 14 cases' energies by 0.003 eV on average (0.4% of their mean size), and by at most 0.01.", "Molecules and crystals passed our check of the changes between like cases, against measured or tabulated enthalpies, which include the vibrations that these energies lack. r²SCAN+rVV10's mean errors, with their shares of the enthalpies' mean size, were 0.17 eV (5%) for 19 sublimations of halides, 0.10 eV (9%) for 13 gaseous dimers and adducts, 0.31 eV (33%) for 9 gas reactions that each exchange two to four F for Cl (half of it from InF₃ alone) and 0.33 eV (35%) for 4 reactions that form gaseous acetylacetonates. In the first two groups its values mostly lie above the enthalpies. On r²SCAN+rVV10's structures the four shares were 4, 8, 50 and 52% in HSE06-D3(BJ); 11, 10, 39 and 46% in rev-vdW-DF2; 43, 42, 41 and 53% in RPBE; 4, 5, 35 and 24% in ωB97M-V.", "Energies are electronic ones, extrapolated to no smearing, with no zero-point, thermal or entropy terms and no spin–orbit coupling. They hold for this slab and coverage, and the slab's size wasn't varied for this case."], "doubts": ["Some of these results are doubtful; see the notes after them."], "reacting_bonds": {"site_and_mechanism": "H goes to a terminal F that isn't bonded to that Ga atom", "bonds_to_form": ["Br194–Ga44", "H193–F182"], "bonds_to_break": ["H193–Br194"]}, "outcome": "Two saddles were found on the path. The step's largest rise is from the path's end to the products apart.", "values": [{"quantity": "barrier, for a later part of the step", "definition": "The energy of saddle 1 less that of the path's start. It's the path's largest rise from a minimum to a later saddle.", "eV": {"r²SCAN+rVV10": 0.82, "HSE06-D3(BJ)": 0.77, "rev-vdW-DF2": 0.71, "RPBE": 0.66, "ωB97M-V": 0.69}, "agreement": "The slab's 4 methods with dispersion span 0.13 eV, or 16% of r²SCAN+rVV10's value.", "zero_point_term_to_add_eV": {"r²SCAN+rVV10": 0.04}}, {"quantity": "saddle's energy from the gas, for a later part of the step", "definition": "The energy of saddle 1 less that of the reactants apart. It's negative where the saddle lies below the gas's level.", "eV": {"r²SCAN+rVV10": -0.39, "HSE06-D3(BJ)": -0.31, "rev-vdW-DF2": -0.29, "RPBE": 0.3, "ωB97M-V": -0.34}, "agreement": "The slab's 4 methods with dispersion agree on the sign, and span 0.10 eV, or 26% of r²SCAN+rVV10's value. RPBE, without dispersion, has the opposite sign to r²SCAN+rVV10.", "zero_point_term_to_add_eV": {"r²SCAN+rVV10": 0.11}}, {"quantity": "reverse barrier, for a part of the step", "definition": "The energy of saddle 1 less that of the path's end. It's the largest such rise on the way back from the path's end.", "eV": {"r²SCAN+rVV10": 1.29, "HSE06-D3(BJ)": 1.23, "rev-vdW-DF2": 1.16, "RPBE": 0.96, "ωB97M-V": 1.21}, "agreement": "The slab's 4 methods with dispersion span 0.13 eV, or 10% of r²SCAN+rVV10's value.", "zero_point_term_to_add_eV": {"r²SCAN+rVV10": 0.0}}, {"quantity": "largest rise", "definition": "Each method's own largest rise from one state to a later one, between the reactants and the products, among the states that it calculated. In r²SCAN+rVV10 it's from the path's end to the products apart.", "eV": {"r²SCAN+rVV10": 1.44, "HSE06-D3(BJ)": 1.21, "rev-vdW-DF2": 1.19, "RPBE": 0.67, "ωB97M-V": 1.29}, "agreement": "The slab's 4 methods with dispersion span 0.25 eV, or 17% of r²SCAN+rVV10's value.", "zero_point_term_to_add_eV": {"r²SCAN+rVV10": -0.06}}, {"quantity": "reaction energy", "definition": "The energy of the products apart less that of the reactants apart. It's negative where the step releases energy. The surface after was relaxed from this path's end, and may not be in its lowest form.", "eV": {"r²SCAN+rVV10": -0.24, "HSE06-D3(BJ)": -0.32, "rev-vdW-DF2": -0.26, "RPBE": 0.02, "ωB97M-V": -0.26}, "agreement": "The slab's 4 methods with dispersion agree on the sign, and span 0.08 eV, or 33% of r²SCAN+rVV10's value.", "zero_point_term_to_add_eV": {"r²SCAN+rVV10": 0.05}}, {"quantity": "reaction energy before anything leaves", "definition": "The energy of the path's end less that of the reactants apart.", "eV": {"r²SCAN+rVV10": -1.69, "HSE06-D3(BJ)": -1.54, "rev-vdW-DF2": -1.45, "RPBE": -0.66, "ωB97M-V": -1.55}, "agreement": "The slab's 4 methods with dispersion agree on the sign, and span 0.24 eV, or 14% of r²SCAN+rVV10's value. RPBE, without dispersion, has the same sign as r²SCAN+rVV10.", "zero_point_term_to_add_eV": {"r²SCAN+rVV10": 0.11}}, {"quantity": "desorption energy of what leaves", "definition": "The energy of the products apart less that of the path's end. It includes the surface's relaxation afterwards, and no barrier to it was searched for.", "eV": {"r²SCAN+rVV10": 1.44, "HSE06-D3(BJ)": 1.21, "rev-vdW-DF2": 1.19, "RPBE": 0.67, "ωB97M-V": 1.29}, "agreement": "The slab's 4 methods with dispersion agree on the sign, and span 0.25 eV, or 17% of r²SCAN+rVV10's value. RPBE, without dispersion, has the same sign as r²SCAN+rVV10.", "zero_point_term_to_add_eV": {"r²SCAN+rVV10": -0.06}}], "rate_constants": {"about": "log₁₀ of rates in s⁻¹ over one saddle at one site, by harmonic transition-state theory. Each takes its method's energies, and r²SCAN+rVV10's quantum vibrations of the atoms that the zero-point terms cover, with those under 50 cm⁻¹ raised to that. The spread is that of the methods with dispersion. It isn't the whole error, since tunnelling, other paths, anharmonic motion and the other atoms' entropy are left out. None is given where a barrier is too low for the theory, or from a molecule that the method binds by under 3kT. They haven't been checked against measurements, and aren't rates of growth or etching.", "tables": [{"of": "From the gas over saddle 1. It's for a free site and an ideal gas at 1 Torr, and holds while adsorbed molecules mostly desorb again. None is given where they would mostly fill the site. That saddle is only a later part's, and an earlier one may lie higher. The products lie above this saddle, so the whole step can be far slower.", "rates": [{"celsius": 250, "log10_per_second": {"r²SCAN+rVV10": null, "HSE06-D3(BJ)": 4.1, "rev-vdW-DF2": 3.9, "RPBE": -1.8, "ωB97M-V": 4.4}}, {"celsius": 350, "log10_per_second": {"r²SCAN+rVV10": 4.5, "HSE06-D3(BJ)": 3.9, "rev-vdW-DF2": 3.7, "RPBE": -1.1, "ωB97M-V": 4.1}, "spread_in_decades": 0.8}]}, {"of": "From the path's start over saddle 1. That saddle is only a later part's, and an earlier one may lie higher. The products lie above this saddle, so the whole step can be far slower.", "rates": [{"celsius": 150, "log10_per_second": {"r²SCAN+rVV10": 2.7, "HSE06-D3(BJ)": 3.3, "rev-vdW-DF2": 4.0, "RPBE": 4.6, "ωB97M-V": 4.3}, "spread_in_decades": 1.6}, {"celsius": 250, "log10_per_second": {"r²SCAN+rVV10": 4.8, "HSE06-D3(BJ)": 5.2, "rev-vdW-DF2": 5.8, "RPBE": 6.3, "ωB97M-V": 6.1}, "spread_in_decades": 1.3}, {"celsius": 350, "log10_per_second": {"r²SCAN+rVV10": 6.2, "HSE06-D3(BJ)": 6.6, "rev-vdW-DF2": 7.1, "RPBE": 7.5, "ωB97M-V": 7.3}, "spread_in_decades": 1.1}]}, {"of": "Backwards from the path's end over saddle 1. The molecule can desorb instead, so this doesn't rank gases by how readily they react. That saddle is only a later part's, and an earlier one may lie higher.", "rates": [{"celsius": 150, "log10_per_second": {"r²SCAN+rVV10": -2.2, "HSE06-D3(BJ)": -1.4, "rev-vdW-DF2": -0.6, "RPBE": 1.8, "ωB97M-V": -1.2}, "spread_in_decades": 1.6}, {"celsius": 250, "log10_per_second": {"r²SCAN+rVV10": 0.8, "HSE06-D3(BJ)": 1.5, "rev-vdW-DF2": 2.1, "RPBE": 4.1, "ωB97M-V": 1.7}, "spread_in_decades": 1.3}, {"celsius": 350, "log10_per_second": {"r²SCAN+rVV10": 2.9, "HSE06-D3(BJ)": 3.5, "rev-vdW-DF2": 4.0, "RPBE": 5.6, "ωB97M-V": 3.6}, "spread_in_decades": 1.1}]}]}, "notes": ["The bond H193–F182 is already made at the path's start, so the reagent is chemically bound there, and any barrier to that bond's forming is unknown."], "states": {"about": "All of these are r²SCAN+rVV10's, unless a key names another method. An atom's number is its place in the cell, and a bonded neighbour is any atom within about 1.3 times the sum of the covalent radii, which at a saddle can be a mere contact. Energies count from the surface before the step, with any arriving gas far away. An imaginary wavenumber is from DFT's curvature along a direction that the optimiser's model gave, so its size is a lower limit. Stiff vibrations are the harmonic ones above 1300 cm⁻¹, of the atoms around the reacting bonds alone. A slab's gap and edges are those of the whole thin slab at its k-points, surface states and underside included, so they aren't the material's own. Where a molecule has no bound empty level, its LUMO is a state of its box. The dipole is the whole cell's, and is positive where its positive end is on top.", "in_order": [{"state": "the surface before the step", "is": "a minimum", "bonded_neighbours_Å": {"Ga44": "F173 1.83, F96 1.84, F172 1.84, F171 1.85, F175 1.85", "F182": "Ga46 1.74"}, "bader_charges_e": {"Ga44": 2.23, "F182": -0.72}, "gap_eV": {"r²SCAN+rVV10": 4.49, "HSE06-D3(BJ)": 6.03}, "band_edges_from_the_vacuum_eV": {"r²SCAN+rVV10": {"highest_filled": -10.25, "lowest_empty": -5.76}, "HSE06-D3(BJ)": {"highest_filled": -11.43, "lowest_empty": -5.4}}, "dipole_e_Å": 0.0}, {"state": "the arriving gas", "is": "a molecule of HBr", "lengths_Å": {"H193–Br194": 1.42}, "stiff_vibrations_per_cm": [2637], "bonded_neighbours_Å": {"H193": "Br194 1.42", "Br194": "H193 1.42"}, "bader_charges_e": {"H193": 0.13, "Br194": -0.13}, "homo_lumo_gap_eV": {"r²SCAN+rVV10": 6.8, "HSE06-D3(BJ)": 7.32}}, {"state": "the path's start", "is": "a minimum", "energy_eV": -1.21, "lengths_Å": {"Br194–Ga44": 2.42, "H193–F182": 1.11, "H193–Br194": 1.74}, "stiff_vibrations_per_cm": [1495], "bonded_neighbours_Å": {"Ga44": "F96 1.88, F172 1.89, F175 1.90, F173 1.94, F171 1.95, Br194 2.42", "F182": "H193 1.11, Ga46 1.89", "H193": "F182 1.11, Br194 1.74", "Br194": "H193 1.74, Ga44 2.42"}, "bader_charges_e": {"Ga44": 2.11, "F182": -0.71, "H193": 0.59, "Br194": -0.42, "sum over the atoms from the gas": 0.17}, "gap_eV": {"r²SCAN+rVV10": 3.24, "HSE06-D3(BJ)": 4.23}, "dipole_e_Å": 0.38}, {"state": "saddle 1", "is": "a saddle", "energy_eV": -0.39, "lengths_Å": {"Br194–Ga44": 2.44, "H193–F182": 0.94, "H193–Br194": 2.32}, "angles_deg": {"H193–Br194–Ga44": 117, "Br194–H193–F182": 130}, "imaginary_wavenumber_per_cm": 102, "stiff_vibrations_per_cm": [3670], "bonded_neighbours_Å": {"Ga44": "F96 1.88, F172 1.88, F175 1.90, F173 1.93, F171 1.97, Br194 2.44", "F182": "H193 0.94", "H193": "F182 0.94", "Br194": "Ga44 2.44, Ga46 2.92"}, "bader_charges_e": {"Ga44": 2.11, "F182": -0.75, "H193": 0.73, "Br194": -0.48}, "gap_eV": {"r²SCAN+rVV10": 3.46, "HSE06-D3(BJ)": 4.43}, "dipole_e_Å": 0.47, "other_bonds_since_the_reactants": "Ga46–Br194 formed, and Ga46–F182 parted"}, {"state": "intermediate 1", "is": "a minimum", "energy_eV": -1.46, "lengths_Å": {"Br194–Ga44": 4.2, "H193–F182": 1.0, "H193–Br194": 1.96}, "stiff_vibrations_per_cm": [2660], "bonded_neighbours_Å": {"Ga44": "F173 1.83, F172 1.84, F96 1.84, F175 1.85, F171 1.86", "F182": "H193 1.00, Ga42 1.98", "H193": "F182 1.00", "Br194": "Ga46 2.36"}, "bader_charges_e": {"Ga44": 2.22, "F182": -0.72, "H193": 0.68, "Br194": -0.47}, "gap_eV": {"r²SCAN+rVV10": 3.6, "HSE06-D3(BJ)": 4.56}, "dipole_e_Å": 0.39, "other_bonds_since_the_reactants": "Ga42–F182 and Ga46–Br194 formed, and Ga46–F182 parted"}, {"state": "saddle 2", "is": "a saddle", "energy_eV": -0.98, "lengths_Å": {"Br194–Ga44": 2.79, "H193–F182": 0.93, "H193–Br194": 3.51}, "angles_deg": {"H193–Br194–Ga44": 117, "Br194–H193–F182": 94}, "imaginary_wavenumber_per_cm": 140, "stiff_vibrations_per_cm": [3892], "bonded_neighbours_Å": {"Ga44": "F172 1.86, F96 1.87, F175 1.87, F171 1.90, F173 1.90, Br194 2.79", "F182": "H193 0.93, Ga42 2.12", "H193": "F182 0.93", "Br194": "Ga46 2.41, Ga44 2.79"}, "bader_charges_e": {"Ga44": 2.16, "F182": -0.72, "H193": 0.77, "Br194": -0.47}, "gap_eV": {"r²SCAN+rVV10": 3.64, "HSE06-D3(BJ)": 4.62}, "dipole_e_Å": 0.7, "other_bonds_since_the_reactants": "Ga42–F182 and Ga46–Br194 formed, and Ga46–F182 parted"}, {"state": "the path's end", "is": "a minimum", "energy_eV": -1.69, "lengths_Å": {"Br194–Ga44": 2.66, "H193–F182": 1.06, "H193–Br194": 5.03}, "stiff_vibrations_per_cm": [1855], "bonded_neighbours_Å": {"Ga44": "F172 1.86, F175 1.88, F96 1.89, F171 1.91, F173 1.91, Br194 2.66", "F182": "H193 1.06, Ga42 1.95", "H193": "F182 1.06, F179 1.26", "Br194": "Ga46 2.43, Ga44 2.66"}, "bader_charges_e": {"Ga44": 2.14, "F182": -0.74, "H193": 0.74, "Br194": -0.44}, "gap_eV": {"r²SCAN+rVV10": 3.57, "HSE06-D3(BJ)": 4.56}, "dipole_e_Å": 0.59, "other_bonds_since_the_reactants": "Ga42–F182, Ga46–Br194 and F179–H193 formed, and Ga46–F182 parted"}, {"state": "the surface after the step", "is": "a minimum", "lengths_Å": {"Br194–Ga44": 2.65}, "bonded_neighbours_Å": {"Ga44": "F172 1.87, F96 1.88, F175 1.89, F173 1.91, F171 1.92, Br194 2.65", "Br194": "Ga46 2.44, Ga44 2.65"}, "bader_charges_e": {"Ga44": 2.14, "Br194": -0.43}, "gap_eV": {"r²SCAN+rVV10": 3.6, "HSE06-D3(BJ)": 4.59}, "band_edges_from_the_vacuum_eV": {"r²SCAN+rVV10": {"highest_filled": -9.06, "lowest_empty": -5.46}, "HSE06-D3(BJ)": {"highest_filled": -9.68, "lowest_empty": -5.09}}, "dipole_e_Å": 0.38, "other_bonds_since_the_reactants": "Ga46–Br194 formed"}, {"state": "the leaving gas", "is": "a molecule of HF", "lengths_Å": {"H193–F182": 0.92}, "stiff_vibrations_per_cm": [4093], "bonded_neighbours_Å": {"F182": "H193 0.92", "H193": "F182 0.92"}, "bader_charges_e": {"F182": -0.72, "H193": 0.72}, "homo_lumo_gap_eV": {"r²SCAN+rVV10": 9.74, "HSE06-D3(BJ)": 10.74}}]}, "structures": {"about": "Positions in Å of the reacting groups and the atoms that hold them, with the vacuum along +z. The minima and saddles are r²SCAN+rVV10's. The slab is periodic in its plane, so two bonded atoms may be printed a cell apart.", "the path's start": "Ga42 4.94 11.35 14.68; Ga44 1.25 7.71 15.00; Ga46 4.81 7.74 14.96; F96 -0.55 7.29 15.35; F171 3.07 8.14 14.46; F172 0.92 9.55 15.30; F173 0.75 8.07 13.15; F175 1.56 5.92 14.44; F179 8.16 11.85 16.70; F182 4.50 8.26 16.75; H193 3.48 7.98 17.06; Br194 1.86 7.41 17.32", "saddle 1": "Ga42 4.93 11.31 14.68; Ga44 1.30 7.76 14.91; Ga46 4.69 7.75 14.94; F96 -0.47 7.33 15.38; F171 3.06 8.22 14.17; F172 0.91 9.56 15.29; F173 0.70 8.09 13.11; F175 1.60 5.95 14.40; F179 8.20 11.89 16.71; F182 5.08 9.32 16.91; H193 4.23 9.22 17.31; Br194 2.60 7.59 16.97", "saddle 2": "Ga42 4.97 11.31 14.79; Ga44 1.31 7.81 14.80; Ga46 4.62 7.72 14.97; F96 -0.41 7.35 15.38; F171 3.00 8.20 14.03; F172 0.94 9.55 15.34; F173 0.63 8.11 13.06; F175 1.64 5.99 14.49; F179 8.23 11.88 16.71; F182 5.44 10.88 16.81; H193 4.73 11.07 17.39; Br194 3.16 7.97 16.88", "the path's end": "Ga42 4.99 11.31 14.88; Ga44 1.33 7.81 14.83; Ga46 4.61 7.73 14.96; F96 -0.42 7.36 15.38; F171 3.01 8.20 14.01; F172 0.91 9.56 15.32; F173 0.64 8.10 13.07; F175 1.63 5.99 14.46; F179 7.94 11.73 16.68; F182 5.73 11.04 16.67; H193 6.74 11.37 16.76; Br194 3.07 7.93 16.84"}, "notes_on_the_results": {"doubts": ["At the path's start H193–Br194 parted already. No saddle was located for that, and one may lie higher.", "Another proposed path, which might be lower, came to nothing in DFT. What stays took another site."]}, "run_times": ["search for a molecule's low forms with the learned potential OrbMol-v2, 2 runs (2 atoms): 9 to 16 s each on 8 vCPUs (AMD EPYC).", "search for the step's paths with the learned potential PET-MAD and D3(BJ) (194 atoms): 5,440 s on 16 vCPUs (Intel Xeon).", "r²SCAN+rVV10 relaxation, with the learned potential PET-MAD choosing the steps, 8 runs (192 to 194 atoms): 59 to 781 s each on 16 vCPUs (AMD EPYC, AMD EPYC 9755, Intel Xeon, Intel Xeon 6975P-C, Intel Xeon Platinum 8259CL).", "r²SCAN+rVV10 single point, with a search for lower electronic states, 13 runs (192 to 194 atoms): 106 to 341 s each on 16 vCPUs (AMD EPYC, AMD EPYC 9755, Intel Xeon, Intel Xeon 6975P-C).", "r²SCAN+rVV10 relaxation of a molecule in the DFT code, with the learned potential PET-MAD choosing the steps, 3 runs (2 atoms): 12 to 21 s each on 8 vCPUs (AMD EPYC, AMD EPYC 9755).", "r²SCAN+rVV10 single point of a molecule in the DFT code, with a search for lower electronic states, 5 runs (2 atoms): 13 to 36 s each on 8 vCPUs (AMD EPYC, AMD EPYC 9755).", "r²SCAN+rVV10 search for saddles and their ends in the DFT code, with the learned potential PET-MAD choosing the steps (194 atoms): 19,160 s on 16 vCPUs (Intel Xeon).", "rev-vdW-DF2 single point of a molecule in the DFT code, with a search for lower electronic states, 4 runs (2 atoms): 14 to 19 s each on 8 vCPUs (AMD EPYC).", "RPBE single point of a molecule in the DFT code, with a search for lower electronic states, 4 runs (2 atoms): 8 to 9 s each on 8 vCPUs (AMD EPYC).", "HSE06-D3(BJ) single point of a molecule in the DFT code, with a search for lower electronic states, 4 runs (2 atoms): 13 to 21 s each on 8 vCPUs (AMD EPYC).", "ωB97M-V single point of a molecule in the DFT code, with a search for lower electronic states, 4 runs (2 atoms): 32 to 66 s each on 8 vCPUs (AMD EPYC).", "rev-vdW-DF2 single point, with a search for lower electronic states, 3 runs (192 atoms): 71 to 248 s each on 16 vCPUs (AMD EPYC, Intel Xeon).", "RPBE single point, with a search for lower electronic states, 3 runs (192 atoms): 50 to 120 s each on 16 vCPUs (AMD EPYC, Intel Xeon).", "HSE06-D3(BJ) single point, with a search for lower electronic states, 2 runs (192 atoms): 544 to 1,673 s each on 16 vCPUs (AMD EPYC, Intel Xeon).", "ωB97M-V single point, with a search for lower electronic states (192 atoms): 1,931 s on 16 vCPUs (AMD EPYC).", "rev-vdW-DF2 single points on 6 structures in the DFT code, with a search for lower electronic states (194 atoms): 892 s on 16 vCPUs (AMD EPYC 9755).", "RPBE single points on 6 structures in the DFT code, with a search for lower electronic states (194 atoms): 583 s on 16 vCPUs (Intel Xeon 6975P-C).", "HSE06-D3(BJ) single points on 6 structures in the DFT code, with a search for lower electronic states (194 atoms): 126 s on one H100.", "ωB97M-V single points on 6 structures in the DFT code, with a search for lower electronic states (194 atoms): 316 s on one H100.", "r²SCAN+rVV10 force constants by finite differences in the DFT code, 7 runs (192 to 194 atoms): 1,379 to 2,130 s each on 16 vCPUs (AMD EPYC 9755, Intel Xeon 6975P-C).", "r²SCAN+rVV10 force constants by finite differences in the DFT code, 2 runs (2 atoms): 31 to 41 s each on 8 vCPUs (AMD EPYC).", "search for bound states with the learned potential PET-MAD and D3(BJ) (194 atoms): 289 s on 16 vCPUs (Intel Xeon).", "HSE06-D3(BJ) single point, with a search for lower electronic states (192 atoms): 21 s on one H200.", "ωB97M-V single point, with a search for lower electronic states (192 atoms): 58 s on one H200.", "search for low forms with the learned potential PET-MAD and D3(BJ) (192 atoms): 3,635 s on 16 vCPUs (AMD EPYC).", "a run of the DFT code that needed more memory (192 atoms): 1,976 s on 16 vCPUs (AMD EPYC).", "ωB97M-V single point, with a search for lower electronic states (192 atoms): 56 s on one H100.", "r²SCAN+rVV10 relaxation of a molecule in the DFT code, with the learned potential OrbMol-v2 choosing the steps, 2 runs (2 atoms): 12 to 13 s each on 16 vCPUs (AMD EPYC)."]}